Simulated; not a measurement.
{"formula": "C8H28Cl8N4O2Sn", "space_group": "P-1", "property": "refractive index and optical absorption", "method": {"name": "r²SCAN+rVV10 by independent particles, moved to HSE06's gap, without excitons, local fields, phonons or spin–orbit coupling", "program": "dft", "known_error": "In our tests on three crystals of molecules or rare-gas atoms the refractive index was 6 to 9% too high, partly because their relaxed cells are denser than the measured ones."}, "notes": ["The onsets rest on HSE06's gap, which is too narrow in such crystals, and leave out excitons, which lower a real edge and so take back much of that error, or reverse it. In our two tests, that gap lay 0.3 and 0.4 eV above the measured edge of absorption.", "Coordinates of k are in the reciprocal axes of the conventional cell.", "The remaining notes are on the crystal's structure and ground state.", "In a crystal of molecules, the gap in r²SCAN+rVV10 was typically 35 to 45% narrower than by G₀W₀ in our tests."], "values": {"refractive_index_at_long_wavelengths": 1.7, "electronic_permittivity": 2.89, "refractive_index_at_589_nm": 1.72, "refractive_index_at_589_nm_by_polarisation": {"at 18° from a": 1.71, "at 32° from b": 1.72, "at 29° from c": 1.73}, "birefringence_at_long_wavelengths": 0.02, "birefringence_at_589_nm": 0.022, "abbe_number": 44, "onset_of_direct_absorption_at_1_per_μm_eV": 4.67, "onset_above_band_gap_eV": 0.14, "onset_of_direct_absorption_at_10_per_μm_eV": 4.91, "direct_absorption_at_589_nm_per_μm": 0, "efficiency_of_an_ideal_solar_cell_0.5_μm_thick_by_direct_absorption_percent": 0.0}, "structure": {"cell": {"a": 6.899, "b": 7.24, "c": 11.872, "alpha": 94.05, "beta": 100.26, "gamma": 116.38}, "sites": [["N", "2i", 0.2239, 0.1121, 0.5756], ["N", "2i", 0.2961, 0.6218, 0.1601], ["H", "2i", 0.0328, 0.9003, 0.348], ["H", "2i", 0.0715, 0.926, 0.6958], ["H", "2i", 0.1204, 0.5941, 0.395], ["H", "2i", 0.1082, 0.5776, 0.6764], ["H", "2i", 0.0996, 0.3004, 0.4975], ["H", "2i", 0.1654, 0.546, 0.1998], ["H", "2i", 0.2416, 0.6791, 0.091], ["H", "2i", 0.2846, 0.0081, 0.5529], ["H", "2i", 0.3015, 0.2673, 0.4347], ["H", "2i", 0.3406, 0.5158, 0.1265], ["H", "2i", 0.3306, 0.3739, 0.7046], ["H", "2i", 0.4025, 0.1027, 0.8024], ["H", "2i", 0.4146, 0.8852, 0.2871], ["H", "2i", 0.4763, 0.6103, 0.3808], ["Sn", "1a", 0, 0, 0], ["C", "2i", 0.0232, 0.9898, 0.6218], ["C", "2i", 0.1553, 0.189, 0.4697], ["C", "2i", 0.4053, 0.2887, 0.6654], ["C", "2i", 0.4835, 0.7968, 0.2457], ["O", "2i", 0.0309, 0.5346, 0.3152], ["Cl", "2i", 0.1955, 0.3062, 0.9118], ["Cl", "2i", 0.1992, 0.8249, 0.9284], ["Cl", "2i", 0.2951, 0.1642, 0.1783], ["Cl", "2i", 0.3348, 0.7467, 0.5561]], "relaxed_in": "r²SCAN+rVV10", "starting_structure": "a measured one from the Crystallography Open Database"}, "ground_state": {"method": "r²SCAN+rVV10", "program": "dft", "energy_above_hull_meV_per_atom": 93, "magnetic_order": "none"}, "notes_on_the_results": {"notes": ["Every transition is moved up by 0.88 eV, which makes the least direct gap 4.57 eV, as in HSE06. The band gap in HSE06 is 4.52 eV, and without phonons nothing is absorbed between the two.", "The transition across r²SCAN+rVV10's least direct gap, at a point near k = (−0.13, 0.01, 0.18), is weak: its Kane energy 2|p|²/m is 0.03 eV, as a mean over polarisations. The first transition at that point whose mean Kane energy is 1 eV or more lies 2.78 eV higher.", "Some polarisation reaches 1 per μm at 4.63 eV, and at 4.84 eV all of them do, a spread of 0.20 eV. The first polarisation lies at 49° from c and the last at 16° from b, 85° apart.", "Up to 12 eV, the mean ε₂, smoothed by 0.1 eV, has peaks of 0.94 at 5.1 eV, 2.7 at 7.6 eV and 3.1 at 9.6 eV.", "The remaining notes are on the crystal's structure and ground state.", "Its volume ends 5% smaller than in the measured structure from which it began. The calculation leaves out thermal and zero-point expansion."]}, "run_times": {"this_property": ["HSE06 single point with band energies (51 atoms, 12 k-points, bands at 8 k-points): 42 s on 16 vCPUs (Intel Xeon).", "r²SCAN+rVV10 single point with independent-particle optics (51 atoms, 40 k-points, 205 bands, k·p interpolation between the k-points): 30 s on 16 vCPUs (AMD EPYC).", "r²SCAN+rVV10 single point with independent-particle optics (51 atoms, 40 k-points, 1 k-point for the optics, 78 empty bands): 24 s on 16 vCPUs (AMD EPYC).", "Together these used 26 vCPU-minutes."]}}